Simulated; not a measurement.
{"material": "amorphous SiO₂/largely crystalline HfO₂ with an oxide layer of 50% V and 50% Y, at 3.6×10¹⁴ cations/cm²", "family": "thinner and thicker dipole layers between amorphous silica and largely crystalline hafnia", "design": {"dopant": "V", "codopant": "Y", "share": 50, "cations": 4}, "added_cations_1e14_per_cm2": {"V": 1.81, "Y": 1.81}, "method": "Learned potentials made this structure. NEP89 quenched the two films, and PET-MAD relaxed them, and then, with every mass set to 25 u, melted the middle of the stack at 5000 K, held it at 3200 K for 4.5 ps, cooled it to 1400 K in 9 ps and then to 100 K, and relaxed it. r²SCAN at 500 eV (PAW, Γ point, dipole correction) then relaxed it for up to 12 steps, towards 0.12 eV/Å. Atoms tagged 0 stayed where the potentials put them, and those tagged 2 moved as one body. The undoped stacks' and crystalline oxides' values were calculated beforehand in the DFT code, with the same PAW files. A threshold shift is the vacuum step of a blank, which is the same stack with a layer of HfO₂, less this stack's. The blank's layer has as many cations as this one. What HSE06 adds to the blank is taken from a blank with eight. No cell was tested for whether bonds still join the silica to the hafnia.", "check_against_measurements": "At this dose the method failed its check. With La, Al and Y, mean shifts from the blank were 0.165 V off, where predicting no shift gives 0.166, though the three came out in the measured order. From the stack with no layer, which wasn't the check's zero, they were 0.05 V off. The measured values were interpolated or scaled from other doses, and the other elements and quantities are unchecked at this one. No measured shift was compared for V. Measured with Y alone, in other stacks: −0.14 V for 0.1 nm of its oxide, and −0.22 V for 0.7 nm (Zheng et al., IEEE Transactions on Electron Devices, 2022).", "limits": "There is no silicon channel, gate metal or fixed charge, and the layer was put at the interface by hand. The potentials have no explicit long-range electrostatics. PET-MAD's energies favour large dipoles more than r²SCAN's do, so it probably exaggerates differences between layers. The slab's free faces can set its gap. The melt's height is fixed by an assumed volume for each oxide, which the added thickness mostly repeats.", "note": "This is one small glass. Its step scatters from glass to glass by 0.6 to 1.2 V, depending on the layer, so only the mean of many is a prediction. A state's shares are as the DFT code divides it among the atoms, and another division would give other shares.", "zero_of_the_shifts": "The blank only adds HfO₂ to HfO₂, which should shift nothing, yet its vacuum step lies 0.21 ± 0.05 V from that of the stack with no layer, for an unknown cause. So the zero of these shifts is unsure by about that much, and those from the blank were mostly more negative than the measured ones. This layer's mean shift is negative from the blank and positive from the stack with no layer, so the calculation doesn't show which way it moves a threshold.", "threshold_shift_of_all_cells_V": {"mean": -0.202, "standard_error": 0.075, "cells": 128, "mean_from_the_stack_with_no_layer": 0.011}, "r2SCAN": {"vacuum_step_hafnia_less_silica_eV": -0.986, "slab_gap_eV": 2.861, "highest_filled_state_shares": {"O": 0.95, "Si": 0.0, "Hf": 0.05, "V": 0.0, "Y": 0.0}, "lowest_empty_state_shares": {"O": 0.29, "Si": 0.0, "Hf": 0.03, "V": 0.67, "Y": 0.0}, "threshold_shift_V": -0.934, "largest_force_left_eV_per_angstrom": 0.318, "dopants": {"V": {"effective_coordination_number": 3.63, "oxygen_bond_angstrom": 1.719, "share_of_its_oxygens_on_Si": 0.12, "share_of_its_oxygens_on_Hf": 0.62}, "Y": {"effective_coordination_number": 5.9, "oxygen_bond_angstrom": 2.285, "share_of_its_oxygens_on_Si": 0.25, "share_of_its_oxygens_on_Hf": 0.75}}, "Si_O_Si_bridges": 44, "oxygens_on_one_Si": 8, "O_O_bonds": 0}, "structure_from_the_learned_potentials": {"cell_angstrom": [10.5, 10.5, 28.0], "elements": "O O O O O O O O Si O Si O O O Si O Si O O Si O Si O O Si Si Si O O O Si O O O Si O Si O O O Si O O O O O O O O Si Si Si Si O Si O O O O Si O O Si O Si O Si O O O Si Si Hf O O Hf Hf O O O O Hf O O O O O Hf O Hf O O O O Hf O O Hf O Hf O Hf O O O O O O Hf O O O O Hf Hf Hf O Hf O O Hf O O O Hf O Hf O O O Hf Hf O O Hf O Hf O O O Hf O Hf O V O O O O V O Y O O Y O", "tags": "001010101101101100101000000111100101010101101000101000101111001110101011212122221212212111121121211212122211222212112122112122122122112111121211111111111111", "positions_angstrom": [[5.346, 7.885, 5.508], [6.791, 5.822, 5.909], [9.483, 10.146, 12.805], [0.037, 2.566, 6.724], [6.475, 6.83, 11.877], [3.437, 4.273, 8.143], [8.664, 5.454, 12.097], [1.665, 0.792, 5.756], [3.821, 8.994, 11.306], [6.078, 0.666, 10.116], [1.586, 2.216, 6.518], [7.292, 5.037, 9.961], [0.309, 9.288, 10.696], [2.336, 8.826, 7.255], [7.2, 10.268, 9.39], [1.773, 3.206, 10.119], [7.77, 0.373, 6.357], [4.191, 5.452, 5.885], [5.07, 1.761, 12.296], [1.474, 7.513, 7.731], [7.328, 1.916, 16.834], [8.383, 5.905, 6.178], [7.542, 0.557, 7.952], [5.347, 9.317, 7.705], [9.937, 8.491, 5.968], [5.214, 8.133, 8.819], [2.143, 9.734, 5.894], [0.266, 4.062, 12.12], [5.039, 8.875, 12.331], [4.121, 8.131, 9.946], [9.829, 10.462, 11.253], [5.153, 6.782, 7.904], [8.458, 3.424, 8.044], [2.038, 2.281, 12.716], [2.932, 2.97, 8.958], [3.626, 0.048, 10.91], [5.375, 6.476, 6.307], [7.41, 8.702, 13.538], [8.534, 5.994, 7.804], [2.434, 8.276, 11.757], [9.028, 3.075, 6.546], [8.086, 0.33, 14.926], [9.9, 4.876, 9.764], [8.937, 9.77, 6.058], [0.337, 6.702, 11.481], [9.098, 7.178, 5.432], [3.725, 9.862, 5.452], [1.899, 6.135, 6.951], [8.542, 10.408, 10.292], [8.52, 4.809, 8.914], [6.097, 7.885, 13.07], [2.922, 4.879, 6.712], [5.168, 9.394, 6.076], [10.449, 7.977, 7.423], [8.668, 9.55, 14.092], [0.84, 8.941, 5.189], [6.692, 8.677, 9.472], [0.033, 1.448, 11.157], [9.598, 8.687, 15.089], [1.105, 2.63, 11.496], [6.382, 10.398, 5.643], [2.355, 1.893, 7.905], [1.163, 7.929, 10.802], [4.182, 2.376, 9.788], [8.324, 1.847, 15.468], [8.192, 1.866, 5.849], [4.748, 1.243, 10.807], [2.261, 3.598, 5.92], [1.583, 7.364, 9.334], [8.988, 4.465, 5.694], [10.042, 5.326, 11.292], [7.115, 5.386, 11.566], [3.996, 2.388, 22.386], [9.103, 7.5, 17.863], [2.707, 4.142, 22.756], [5.33, 7.61, 17.422], [1.33, 4.14, 21.286], [0.208, 9.391, 20.989], [7.988, 5.884, 20.795], [7.982, 9.385, 20.794], [6.514, 9.323, 17.138], [3.992, 9.388, 22.386], [6.536, 6.109, 17.08], [5.461, 5.889, 20.988], [5.147, 7.638, 22.807], [6.961, 4.086, 19.191], [2.734, 9.389, 20.803], [5.777, 2.94, 13.696], [3.763, 6.415, 16.845], [0.38, 3.892, 17.26], [6.278, 4.29, 12.345], [7.952, 7.637, 22.747], [7.044, 0.674, 19.105], [5.377, 7.208, 14.341], [1.33, 7.641, 21.287], [1.091, 5.842, 17.182], [2.702, 0.639, 22.757], [2.645, 9.177, 18.707], [1.539, 7.601, 19.221], [3.998, 5.888, 22.384], [8.997, 4.432, 17.662], [6.581, 4.14, 21.281], [3.851, 9.398, 16.862], [10.393, 7.641, 22.811], [5.148, 4.139, 22.808], [2.704, 7.642, 22.759], [9.843, 2.126, 15.951], [1.442, 4.158, 19.092], [9.241, 9.388, 22.378], [2.738, 5.892, 20.802], [0.21, 2.391, 20.99], [5.457, 9.391, 20.991], [3.972, 4.306, 18.638], [9.243, 2.39, 22.379], [5.633, 0.666, 16.911], [0.477, 0.741, 17.313], [5.144, 0.64, 22.81], [3.076, 2.614, 18.762], [7.951, 0.641, 22.743], [10.391, 0.64, 22.807], [0.088, 7.572, 16.412], [3.422, 9.977, 14.217], [7.954, 4.142, 22.756], [6.749, 7.632, 19.148], [6.574, 0.64, 21.278], [7.985, 2.398, 20.795], [7.955, 9.308, 18.616], [0.213, 5.892, 20.994], [10.395, 4.138, 22.809], [1.702, 0.558, 19.054], [1.328, 0.64, 21.285], [9.242, 5.888, 22.381], [10.074, 2.283, 18.459], [9.31, 10.323, 17.722], [6.577, 7.64, 21.277], [4.064, 7.686, 18.968], [2.738, 5.916, 18.583], [1.175, 9.159, 17.245], [1.2, 3.868, 15.151], [2.736, 2.386, 20.804], [7.828, 5.868, 18.486], [5.458, 2.391, 20.99], [8.11, 2.502, 18.678], [1.954, 5.71, 13.436], [0.628, 4.921, 13.952], [10.226, 5.999, 14.85], [1.941, 2.443, 17.089], [4.401, 1.22, 18.28], [7.655, 2.863, 14.432], [2.582, 9.449, 15.478], [1.978, 7.867, 15.164], [3.694, 6.014, 14.761], [1.516, 0.404, 15.524], [4.982, 1.509, 15.267], [2.787, 2.086, 14.696], [4.214, 3.915, 14.447]]}, "structure_after_r2SCAN": {"cell_angstrom": [10.5, 10.5, 28.0], "elements": "O O O O O O O O Si O Si O O O Si O Si O O Si O Si O O Si Si Si O O O Si O O O Si O Si O O O Si O O O O O O O O Si Si Si Si O Si O O O O Si O O Si O Si O Si O O O Si Si Hf O O Hf Hf O O O O Hf O O O O O Hf O Hf O O O O Hf O O Hf O Hf O Hf O O O O O O Hf O O O O Hf Hf Hf O Hf O O Hf O O O Hf O Hf O O O Hf Hf O O Hf O Hf O O O Hf O Hf O V O O O O V O Y O O Y O", "tags": "001010101101101100101000000111100101010101101000101000101111001110101011212122221212212111121121211212122211222212112122112122122122112111121211111111111111", "positions_angstrom": [[5.346, 7.885, 5.508], [6.791, 5.822, 5.909], [9.741, 9.905, 12.588], [0.037, 2.566, 6.724], [6.224, 6.469, 12.062], [3.437, 4.273, 8.143], [8.604, 5.559, 12.04], [1.665, 0.792, 5.756], [3.873, 8.904, 11.311], [6.134, 0.678, 10.15], [1.586, 2.216, 6.518], [7.252, 5.043, 9.9], [0.431, 9.239, 10.42], [2.336, 8.826, 7.255], [7.215, 10.256, 9.378], [1.764, 3.235, 10.072], [7.77, 0.373, 6.357], [4.191, 5.452, 5.885], [4.913, 1.626, 12.303], [1.474, 7.513, 7.731], [7.789, 1.674, 16.454], [8.383, 5.905, 6.178], [7.542, 0.557, 7.952], [5.347, 9.317, 7.705], [9.937, 8.491, 5.968], [5.214, 8.133, 8.819], [2.143, 9.734, 5.894], [0.14, 3.99, 11.967], [5.159, 8.717, 12.256], [4.141, 8.037, 9.951], [9.951, 10.352, 11.065], [5.153, 6.782, 7.904], [8.458, 3.424, 8.044], [1.859, 2.478, 12.725], [2.932, 2.97, 8.958], [3.676, -0.065, 10.833], [5.375, 6.476, 6.307], [7.629, 8.484, 13.245], [8.534, 5.994, 7.804], [2.458, 8.238, 11.738], [9.028, 3.075, 6.546], [8.496, -0.029, 14.747], [9.88, 4.949, 9.762], [8.937, 9.77, 6.058], [0.352, 6.727, 11.489], [9.098, 7.178, 5.432], [3.725, 9.862, 5.452], [1.899, 6.135, 6.951], [8.59, 10.344, 10.224], [8.52, 4.809, 8.914], [6.206, 7.769, 13.055], [2.922, 4.879, 6.712], [5.168, 9.394, 6.076], [10.449, 7.977, 7.423], [8.968, 9.207, 13.837], [0.84, 8.941, 5.189], [6.683, 8.674, 9.48], [0.106, 1.353, 11.004], [9.896, 8.208, 14.679], [1.016, 2.633, 11.372], [6.382, 10.398, 5.643], [2.355, 1.893, 7.905], [1.226, 7.873, 10.743], [4.161, 2.328, 9.785], [8.786, 1.544, 15.103], [8.192, 1.866, 5.849], [4.736, 1.175, 10.768], [2.261, 3.598, 5.92], [1.646, 7.25, 9.308], [8.988, 4.465, 5.694], [10.004, 5.386, 11.305], [7.106, 5.222, 11.524], [4.492, 2.002, 21.94], [9.543, 7.138, 17.43], [3.203, 3.755, 22.31], [5.764, 7.2, 16.732], [1.826, 3.754, 20.84], [0.704, 9.004, 20.544], [8.484, 5.497, 20.35], [8.478, 8.999, 20.349], [6.938, 8.952, 16.711], [4.488, 9.002, 21.941], [7.014, 5.719, 16.576], [5.957, 5.503, 20.542], [5.642, 7.252, 22.361], [7.41, 3.724, 18.752], [3.23, 9.002, 20.358], [6.13, 2.586, 13.563], [4.15, 5.972, 16.362], [0.867, 3.542, 16.87], [6.5, 3.909, 12.135], [8.448, 7.251, 22.302], [7.476, 0.305, 18.624], [5.601, 7.272, 14.487], [1.825, 7.255, 20.842], [1.499, 5.529, 16.838], [3.197, 0.252, 22.312], [3.138, 8.803, 18.256], [2.042, 7.238, 18.789], [4.494, 5.502, 21.938], [9.486, 4.072, 17.302], [7.077, 3.754, 20.835], [4.198, 9.112, 16.377], [10.889, 7.255, 22.365], [5.644, 3.753, 22.363], [3.2, 7.255, 22.314], [10.312, 1.88, 15.522], [1.938, 3.771, 18.661], [9.737, 9.002, 21.933], [3.234, 5.506, 20.357], [0.706, 2.005, 20.544], [5.953, 9.004, 20.545], [4.445, 3.911, 18.165], [9.739, 2.003, 21.934], [6.16, 0.324, 16.659], [0.916, 0.367, 16.945], [5.64, 0.254, 22.365], [3.558, 2.224, 18.332], [8.447, 0.255, 22.298], [10.887, 0.253, 22.362], [0.518, 7.16, 15.983], [3.661, 9.858, 13.824], [8.45, 3.756, 22.311], [7.224, 7.232, 18.706], [7.07, 0.254, 20.833], [8.481, 2.011, 20.35], [8.4, 8.885, 18.177], [0.709, 5.505, 20.549], [10.891, 3.752, 22.364], [2.131, 0.15, 18.644], [1.824, 0.254, 20.84], [9.738, 5.501, 21.936], [10.562, 1.922, 18.046], [9.741, 9.958, 17.31], [7.073, 7.254, 20.832], [4.56, 7.324, 18.378], [3.226, 5.541, 18.139], [1.623, 8.759, 16.782], [1.998, 3.706, 14.992], [3.232, 2.0, 20.358], [8.255, 5.5, 18.047], [5.954, 2.005, 20.544], [8.612, 2.18, 18.264], [2.371, 5.279, 12.878], [1.205, 4.392, 13.624], [10.723, 5.472, 14.457], [2.416, 1.998, 16.681], [4.818, 0.725, 17.987], [8.092, 2.456, 13.99], [2.908, 9.123, 15.074], [2.364, 7.526, 14.682], [4.009, 5.671, 14.31], [1.791, 0.055, 15.104], [5.43, 1.164, 15.029], [3.196, 1.722, 14.388], [4.676, 3.629, 14.332]]}, "run_times": ["melt and quench of 2 cells with the learned potential PET-MAD, 64 runs (156 atoms): 1,928 to 7,287 s each on 4 vCPUs (AMD EPYC, Intel Xeon).", "r²SCAN relaxation, 128 runs (156 atoms): 80 to 894 s each on 16 vCPUs (AMD EPYC, Intel Xeon).", "HSE06 single point, 4 runs (156 atoms): 507 to 569 s each on 16 vCPUs (AMD EPYC)."]}